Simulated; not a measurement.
{"formula": "Ti2Se3", "space_group": "P2_1/m", "property": "altermagnetism and spin splitting", "method": {"name": "r²SCAN", "program": "dft", "known_error": "Its classing of a given order agreed with a second analysis for all 137 antiferromagnets in our tests, so it is as sure as the calculated order and structure."}, "notes": ["In the calculated order, spins are opposed in all of the Ti1–Ti2 pairs at 3.18 Å and in none of the Ti2–Ti2 pairs at 3.27 Å. An element's sites are numbered as they come in the structure. The real crystal's pattern can be another.", "The remaining notes are on the crystal's structure and ground state.", "Without a U, r²SCAN can turn an insulating sulfide or selenide with moments into a metal, as r²SCAN did GaV₄S₈ in our tests, though most such metals had no gap in HSE06 either.", "r²SCAN can give a metal moments that are too large, or that the real one lacks, and can choose the wrong order."], "values": {"is_altermagnet": false, "largest_spin_moment_within_a_sphere_μB": 0.59}, "structure": {"cell": {"a": 6.478, "b": 3.613, "c": 9.156, "beta": 103.5}, "sites": [["Ti", "2e", 0.1261, 0.25, 0.1476], ["Ti", "2e", 0.2902, 0.25, 0.5029], ["Se", "2e", 0.523, 0.25, 0.3177], ["Se", "2e", 0.7478, 0.25, 0.0023], ["Se", "2e", 0.966, 0.25, 0.6577]], "relaxed_in": "r²SCAN", "starting_structure": "a calculated one from the Open Quantum Materials Database"}, "ground_state": {"method": "r²SCAN", "program": "dft", "energy_above_hull_meV_per_atom": 0, "magnetic_order": "antiferromagnetic"}, "notes_on_the_results": {"notes": ["It isn't an altermagnet, since a translation takes one spin's atoms to the other's, which makes the two spins' bands the same at every k-point. None of the orders that were searched is one."]}}